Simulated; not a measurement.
{"title": "Selective deposition: HfCpCl₃ [trichloro(cyclopentadienyl)hafnium] on a layer of the inhibitor AcOH [acetic acid] on bare Ru(0001)", "layer": {"each_molecule_binds_by": "AcOH → C₂H₃O₂* + ½ H₂", "molecules_in_the_full_cell": 12, "molecules_per_nm2": 7.6, "note": "The layer is taken as given here, whether or not it would form and last at a process's temperature."}, "notation": "A star marks what is bound to the surface, and an inhibitor's group is written as its formula in square brackets.", "series": [{"series": "Selective deposition: HfCpCl₃ [trichloro(cyclopentadienyl)hafnium] on a layer of AcOH [acetic acid] on each surface", "what_changes": "the surface"}, {"series": "Selective deposition: each precursor on a layer of AcOH [acetic acid] on bare Ru(0001)", "what_changes": "the precursor"}, {"series": "Selective deposition: HfCpCl₃ [trichloro(cyclopentadienyl)hafnium] on a layer of each inhibitor on bare Ru(0001)", "what_changes": "the inhibitor"}], "method": {"slab": "The slab was cut from the bulk crystal, with 4 atomic layers. The lowest 2 are held at the bulk's places. Its pattern was then repeated in a wider cell. Learned potentials proposed the layer's packing. For this record DFT relaxed all but the 50 held atoms of the slab's 184 (Ru₁₀₀C₂₄H₃₆O₂₄), in a periodic cell of 13.49 by 13.49 Å at 120° (1.57 nm²) that is 30 Å high. Those atoms and that height are the full layer's.", "dft": "Plane-wave PAW DFT, with a cutoff of 540 eV (around which the plane waves fade out), a 2×2 mesh of k-points shifted from Γ by 0.5 and 0.5 of a step, Gaussian smearing of 0.2 eV and a dipole correction. Each gas is one molecule in a box, at the same cutoff. Structures were converged on r²SCAN+rVV10's own forces, to 0.05 eV/Å, or at worst 0.1, unless a doubt says otherwise, by our optimiser, in which a learned potential only chooses the next point. Each energy is then a single point with a search for lower electronic states, magnetic ones included. The values in optB88-vdW and rev-vdW-DF2 are such single points on r²SCAN+rVV10's structures, and not those methods' own minima or saddles.", "search": "The structures were proposed by the potential PET-MAD (PET-MAD-S 1.6, learned from r²SCAN without spin), with D3(BJ) added. For binding, the whole precursor was dropped on the layer from up to 28 starts, and the lowest were briefly annealed with the layer. A reaction's own start counts as bound too, unless the potential's way in to it has a hump that would hinder it. A lower start behind such a hump is noted, or listed as a reaction if it binds by over 1.8 eV. Each search's energies count from the lowest, in DFT, of a few forms of the layer alone, among them any lower one that it had itself made. These reactions were searched, unless a note says otherwise: the sort that is fastest on the clean face and up to two others, at the roomiest places that the layer leaves, and the likeliest of a few sorts of attack on the inhibitor. For each, the precursor was lowered into the layer from up to 28 starts, held with its bonds half made, and annealed. The lowest structures were climbed to saddles, or scanned along those bonds. Where the top was low, the precursor was also drawn back out by stages, to look for a higher point on its way in. DFT then converged the best path's top and its products, but didn't follow the path between them. A saddle has a negative curvature in DFT along the reacting bonds, and may have soft unstable motions besides. Where none was reached, the top is a structure that springs held, without the springs' energy, which can lie above or below the true saddle. Where the way in has a top too, the values are for the one whose free energy at 500 K is estimated to be higher, and each rate takes whichever is higher by its own method and temperature. A second learned potential also annealed some of the best structures, and its structure is used where DFT found that clearly lower. A lower pose or path, or another reaction altogether, may exist.", "states": "All of these are r²SCAN+rVV10's, unless a key names another method. An atom's number is its place in the cell, and a bonded neighbour is any atom within about 1.3 times the sum of the covalent radii, which at a saddle can be a mere contact. Energies count from the surface before the step, with any arriving gas far away. The dipole is the whole cell's, and is positive where its positive end is on top. The room above a site is the mean distance to the inhibitors' nearest heavy atom from points 1.5, 3 and 4.5 Å above it, each counted up to 6 Å. Positions are those of the precursor and the atoms that hold it, with the vacuum along +z.", "rates": "Rates are by transition-state theory, from each named method's energies on r²SCAN+rVV10's structures, with a value for each temperature. The spread is the range of the methods' logarithms. rev-vdW-DF2 and optB88-vdW are close kin, so their agreement shows little. Gases are ideal, with their translation, rigid rotation, symmetry number and spin. Estimated vibrations come from a rule of ours, which turns a gas's rigid motions into soft vibrations and is fitted to calculated ones, so their prefactors are only typical ones. On 919 calculated states, most of them outside that fit, it misses the free energy's thermal part by 12% on average (about 13-fold in a rate at 280 °C), and by far more with bulky ligands, so it's shifted to match a like calculated state where there is one. For a bulky precursor that is bonded or reacting on an insulator's layer, that shift instead comes from fits of ours to how tightly its structure is held, made on about 4,000 calculated states. With each face left out in turn, they miss those states' thermal part by 5% on average (about threefold in a rate at 250 °C). They're less sure in the most crowded states, and at a top that is no saddle. On a conductor's layer the same fits are used, and are less sure, since they were made on insulators. They're corrected there by half of their mean miss on the clean face, for that precursor or else for others. Every site is taken to cover 0.2 nm², to match the calculated one, to ignore its neighbours and to trap each molecule that strikes it while it's empty. Desorption follows from that by detailed balance. “At once” marks a constant over kT/h, about 10¹³ s⁻¹, where this theory fails and no spread is given. A reaction's rate is how fast an unreacted site is converted for good, if that were its only reaction. A product can fall back until its by-product leaves, or until a further step uses it up, which is assumed to take a second. Only the time that a site spends unreacted is counted, so a rate can exceed that step's. An H atom that splits off an arriving molecule on a metal is assumed not to return. The rate includes the wait for a molecule, so it can't exceed the collisions, and methods that all reach that limit may still differ on the barrier. Tunnelling, other conformers and a weakly bound molecule's free gliding are left out, so the spread isn't the whole error. These are single steps on an ideal face, and not rates of growth."}, "known_errors": ["This method's transition states missed our check against measurements: r²SCAN+rVV10 put 18 of 19, mostly of small molecules on silicon and metals, lower against the gas than experiments do, and was off by 0.38 eV on average (76% of their mean size, or 3.7 decades in a rate at 250 °C), and rev-vdW-DF2 by 0.30 eV (59%). A second check judged r²SCAN+rVV10's mean errors by pass marks that we fixed beforehand. Its measurements are mostly of small molecules, and its desorptions mostly of weakly bound ones, near 200 K. The 55 free-energy barriers to desorption from metals were 22% off, mostly too high, which passes, but is no better than guessing one value for all (rev-vdW-DF2 was 30% off, mostly too low, and misses). Without Au and Ag r²SCAN+rVV10's error is 32%, which would miss. The 31 on bare oxides and graphite were 18% off, which passes (rev-vdW-DF2 was 29% off, and misses). The 20 prefactors of desorption were 1.5 decades off, mostly too high, which only just passes, but is no better than guessing one value for all. The 16 free-energy barriers to a first reaction on metals were 26% off, mostly too low, which misses (rev-vdW-DF2 was 26% off, mostly too low, and misses). The 14 free-energy barriers to a layer's decomposition on metals were 51% off, mostly too high, which misses, and is no better than guessing one value for all (rev-vdW-DF2 was 50% off, and misses). The worst was four times too high, in a perfect layer that left its fragments no free site, and 3 more layers gave no value. The 10 chances that a precursor reacts at a collision were 4.2 decades off, too high in 8, which misses, and is no better than guessing one value for all (rev-vdW-DF2 was 4.0 decades off, too high in 8, and misses). About half of those references are our estimates from the dose that saturates a face, whereas the calculation is for its best site. The 12 chances that H₂ or CH₄ reacts at a collision with a metal were 1.6 decades off, too high in 12, which passes (rev-vdW-DF2 was 1.0 decades off, too high in 10, and passes). The 43 full layers' densities were 27% off, which misses. On metals the outcome was right for 42 of 43 molecules that react on heating, and 18 of 27 that leave whole, which misses. Another 5 of its slowest cases hadn't ended. No rate was checked for a precursor of Mo, Ru or Hf, on a native oxide, or for any precursor on a layer.", "The layer is one packing in a small periodic cell, on an ideal slab, and a missing molecule repeats in every cell. A real layer has a range of gaps, and boundaries and dirt, and can spread aside to make room. A co-reactant can also change it, as by hydrolysing a silane's remaining ligands. So these numbers don't say whether a real film grows. No barrier in a layer has been checked against a measurement.", "Forty cases on layers were searched again, from another seed and with twice the effort. In r²SCAN+rVV10, 76 bound states moved by 0.06 eV on average (5% of the binding), and three were lower by 0.2 to 0.9 eV. 126 reactions' tops moved by 0.15 eV (13% of their mean distance from the gas's level): 12 were lower by 0.2 to 1.3 eV, and 14 higher by 0.2 to 1.0. So the fastest rate at 250 °C moved over a hundredfold on 17 of 75 faces. Both searches share their potentials and their rules for sites, and can miss the same path.", "Outside the rates, energies are electronic ones, extrapolated to no smearing, with no zero-point, thermal or entropy terms and no spin–orbit coupling. They hold for this slab and coverage, and the slab's size wasn't varied for this case.", "These are calculated steps on ideal slabs, and no forecast of whether or where a film grows, even where the methods agree. A rule that we built on such steps called 22 of 50 published cases of selective deposition rightly (44%), where always saying “no selectivity” gets 25."], "on_the_full_layer": {"the_layer_alone": {"room_above_the_roomiest_site_Å": 2.2, "work_function_eV": 3.01, "dipole_e_Å": 1.8}, "binding": {"value": {"quantity": "adsorption energy of the whole precursor, which is negative where it binds", "eV": {"r²SCAN+rVV10": -0.46, "optB88-vdW": -0.56, "rev-vdW-DF2": -0.37}, "agreement": "The slab's 3 methods with dispersion agree on the sign, and span 0.19 eV, or 41% of r²SCAN+rVV10's value."}, "held_by": "no bond or hydrogen bond, going by distances", "shortest_distances_Å": {"its Cl to an inhibitor's H": 2.98}, "height_of_its_Hf_above_the_undisturbed_layer's_highest_heavy_atom_Å": 4.1, "bader_charge_of_the_bound_molecule_e": 0.0}, "reactions": [{"sort": "scission of its Hf–Cl bond", "equation": "HfCpCl₃ → Hf(C₅H₅)Cl₂* + Cl*"}, {"sort": "scission of one of its C–H bonds", "equation": "HfCpCl₃ → C₅H₄Cl₃Hf* + H*, by C–H scission"}, {"sort": "an attack at the O that anchors the inhibitor, with a ligand going to the face's Ru", "equation": "[C₂H₃O₂]* + HfCpCl₃ → Cl* + [C₂H₃O₂]Hf(C₅H₅)Cl₂*", "outcome": "DFT converged a saddle, which in the learned potential leads from the whole precursor to the products.", "doubts": ["Its way in between the inhibitors wasn't followed all the way from the gas, and may have a higher point.", "Some of these results are doubtful; see the notes after them."], "values": [{"quantity": "energy of the saddle, from the layer and the gas apart", "eV": {"r²SCAN+rVV10": 1.92, "optB88-vdW": 1.88, "rev-vdW-DF2": 2.17}, "agreement": "The slab's 3 methods with dispersion agree on the sign, and span 0.29 eV, or 15% of r²SCAN+rVV10's value."}, {"quantity": "barrier, from the bound precursor to the saddle", "eV": {"r²SCAN+rVV10": 2.37, "optB88-vdW": 2.44, "rev-vdW-DF2": 2.55}, "agreement": "The slab's 3 methods with dispersion span 0.18 eV, or 8% of r²SCAN+rVV10's value."}, {"quantity": "reaction energy with all the products on the surface, from the layer and the gas apart", "eV": {"r²SCAN+rVV10": -0.81, "optB88-vdW": -0.98, "rev-vdW-DF2": -0.86}, "agreement": "The slab's 3 methods with dispersion agree on the sign, and span 0.17 eV, or 21% of r²SCAN+rVV10's value."}], "states": [{"state": "the reaction's top", "energy_eV": 1.92, "lengths_Å": {"Hf185–O103": 2.0, "Hf185–Cl196": 3.12, "Cl196–Ru92": 3.8}, "height_of_its_Hf_above_the_undisturbed_layer's_highest_heavy_atom_Å": 1.7, "bonded_neighbours_Å": {"Ru92": "9 Ru at 2.52 to 2.71", "O103": "C102 1.33, Hf185 2.00", "Hf185": "O103 2.00, Cl197 2.37, Cl198 2.39, Cl196 3.12, C186 2.49, C190 2.51, C187 2.52, C189 2.55, C188 2.55", "Cl196": "Hf185 3.12"}, "bader_charges_e": {"Ru92": 0.08, "O103": -1.26, "Hf185": 2.42, "Cl196": -0.64}, "work_function_eV": 3.47, "dipole_e_Å": 1.4}, {"state": "the products on the surface", "energy_eV": -0.81, "lengths_Å": {"Hf185–O103": 1.94, "Hf185–Cl196": 6.48, "Cl196–Ru92": 2.52}, "height_of_its_Hf_above_the_undisturbed_layer's_highest_heavy_atom_Å": 3.8, "bonded_neighbours_Å": {"Ru92": "Cl196 2.52, 9 Ru at 2.53 to 2.73", "O103": "C102 1.35, Hf185 1.94", "Hf185": "O103 1.94, Cl198 2.35, Cl197 2.35, C190 2.47, C187 2.47, C188 2.48, C189 2.48, C186 2.48", "Cl196": "Ru91 2.49, Ru92 2.52, Ru96 2.53"}, "bader_charges_e": {"Ru92": 0.14, "O103": -1.24, "Hf185": 2.4, "Cl196": -0.51}, "work_function_eV": 2.74, "dipole_e_Å": 2.04}], "positions_Å": {"the reaction's top": "Ru92 5.40 7.79 12.27; C102 8.25 7.41 15.75; O103 7.32 7.59 16.69; Hf185 6.84 8.85 18.17; C186 9.18 8.92 19.02; C187 8.51 9.99 19.67; C188 7.55 9.43 20.55; C189 7.64 8.02 20.44; C190 8.63 7.70 19.50; H191 10.00 9.03 18.33; H192 8.67 11.04 19.50; H193 6.84 9.98 21.14; H194 7.01 7.32 20.97; H195 8.92 6.71 19.20; Cl196 6.43 9.91 15.26; Cl197 5.00 7.59 18.99; Cl198 5.80 10.99 18.46"}, "notes_on_the_results": {"doubts": ["Its product is a neutral HfC₇H₈O₂Cl₂ with no bond to the face or the layer, which could desorb. That wasn't calculated, so its rate isn't that of anything's staying, and leaves out any escape before that product falls back."]}}], "rates": {"celsius": [150, 250, 350], "gas_pressure_Pa": 10, "log10_collisions_with_a_site_per_second": [4.1, 4.1, 4.1], "the_whole_molecule": {"vibrations": "estimated", "entropy_of_adsorption_J_per_mol_K_at_250_C_and_1_bar": -189, "desorption": {"log10_rate_constant_per_second": {"r²SCAN+rVV10": ["at once", "at once", "at once"], "rev-vdW-DF2": ["at once", "at once", "at once"], "optB88-vdW": [12.4, "at once", "at once"]}}, "log10_share_of_sites_taken_if_it_did_not_react": {"r²SCAN+rVV10": [-9.5, -10.4, -10.9], "rev-vdW-DF2": [-10.5, -11.2, -11.6], "optB88-vdW": [-8.3, -9.4, -10.1], "spread": [2.2, 1.8, 1.5]}}, "reactions": [{"equation": "HfCpCl₃ → Hf(C₅H₅)Cl₂* + Cl*"}, {"equation": "HfCpCl₃ → C₅H₄Cl₃Hf* + H*, by C–H scission"}, {"equation": "[C₂H₃O₂]* + HfCpCl₃ → Cl* + [C₂H₃O₂]Hf(C₅H₅)Cl₂*, where the inhibitor's group is in square brackets", "vibrations": "estimated", "over_its_transition_state_from_the_bound_molecule": {"log10_prefactor_per_second_at_250_C": 11.6, "arrhenius_activation_energy_eV_at_250_C": {"r²SCAN+rVV10": 2.33, "rev-vdW-DF2": 2.5, "optB88-vdW": 2.4}, "log10_rate_constant_per_second": {"r²SCAN+rVV10": [-16.1, -10.8, -7.2], "rev-vdW-DF2": [-18.2, -12.5, -8.6], "optB88-vdW": [-16.9, -11.5, -7.8], "spread": [2.1, 1.7, 1.4]}}, "log10_reverse_rate_constant_per_second": {"r²SCAN+rVV10": [-19.9, -13.8, -9.6], "rev-vdW-DF2": [-23.6, -16.7, -12.1], "optB88-vdW": [-21.6, -15.1, -10.7], "spread": [3.7, 2.9, 2.5]}, "log10_chance_that_a_colliding_molecule_reacts_before_it_leaves": {"r²SCAN+rVV10": [-29.7, -25.3, -22.2], "rev-vdW-DF2": [-32.8, -27.7, -24.2], "optB88-vdW": [-29.4, -25.0, -21.9], "spread": [3.4, 2.7, 2.3]}, "log10_rate_per_site_per_second_if_it_were_the_only_reaction": {"r²SCAN+rVV10": [-25.6, -21.2, -18.1], "rev-vdW-DF2": [-28.6, -23.6, -20.2], "optB88-vdW": [-25.2, -20.9, -17.9], "spread": [3.4, 2.7, 2.3]}}]}}, "on_the_layer_with_one_molecule_missing": {"the_layer_alone": {"room_above_the_roomiest_site_Å": 2.9, "work_function_eV": 3.06, "dipole_e_Å": 1.76}, "binding": {"value": {"quantity": "adsorption energy of the whole precursor, which is negative where it binds", "eV": {"r²SCAN+rVV10": -0.44, "optB88-vdW": -0.57, "rev-vdW-DF2": -0.34}, "agreement": "The slab's 3 methods with dispersion agree on the sign, and span 0.23 eV, or 52% of r²SCAN+rVV10's value."}, "held_by": "no bond or hydrogen bond, going by distances", "shortest_distances_Å": {"its Cl to an inhibitor's H": 2.55}, "height_of_its_Hf_above_the_undisturbed_layer's_highest_heavy_atom_Å": 2.8, "bader_charge_of_the_bound_molecule_e": 0.02}, "reactions": [{"sort": "scission of its Hf–Cl bond", "equation": "HfCpCl₃ → Hf(C₅H₅)Cl₂* + Cl*"}, {"sort": "scission of one of its C–H bonds", "equation": "HfCpCl₃ → C₅H₄Cl₃Hf* + H*, by C–H scission", "outcome": "DFT converged a saddle, which in the learned potential leads from the whole precursor to the products. On the way in between the inhibitors, the potential found no hump that lay above both its own top of the reaction and a level 1.1 eV under the gas.", "values": [{"quantity": "energy of the saddle, from the layer and the gas apart", "eV": {"r²SCAN+rVV10": 1.02, "optB88-vdW": 1.29, "rev-vdW-DF2": 1.39}, "agreement": "The slab's 3 methods with dispersion agree on the sign, and span 0.37 eV, or 36% of r²SCAN+rVV10's value."}, {"quantity": "barrier, from the bound precursor to the saddle", "eV": {"r²SCAN+rVV10": 1.46, "optB88-vdW": 1.86, "rev-vdW-DF2": 1.73}, "agreement": "The slab's 3 methods with dispersion span 0.40 eV, or 27% of r²SCAN+rVV10's value."}, {"quantity": "that top less the same reaction's on the clean face, each from its own reactants apart, in its own cell and at its own best site, which needn't be the same one", "eV": {"r²SCAN+rVV10": 3.53, "optB88-vdW": 3.02, "rev-vdW-DF2": 3.37}, "agreement": "The slab's 3 methods with dispersion agree on the sign, and span 0.51 eV, or 14% of r²SCAN+rVV10's value."}, {"quantity": "reaction energy with all the products on the surface, from the layer and the gas apart", "eV": {"r²SCAN+rVV10": 0.73, "optB88-vdW": 1.07, "rev-vdW-DF2": 1.16}, "agreement": "The slab's 3 methods with dispersion agree on the sign, and span 0.43 eV, or 59% of r²SCAN+rVV10's value."}], "states": [{"state": "the reaction's top", "energy_eV": 1.02, "lengths_Å": {"C179–H184": 1.65, "H184–Ru87": 1.63, "C179–Ru92": 2.46}, "height_of_its_Hf_above_the_undisturbed_layer's_highest_heavy_atom_Å": 1.0, "bonded_neighbours_Å": {"Ru87": "H184 1.63, C179 2.09, 9 Ru at 2.61 to 2.79", "Ru92": "C180 2.17, C179 2.46, 9 Ru at 2.50 to 2.77", "C179": "C183 1.44, C180 1.46, Ru87 2.09, Ru91 2.26, Ru92 2.46", "H184": "Ru87 1.63"}, "bader_charges_e": {"Ru87": 0.15, "Ru92": 0.17, "C179": -0.28, "H184": -0.01}, "work_function_eV": 4.09, "dipole_e_Å": 0.86}, {"state": "the products on the surface", "energy_eV": 0.73, "lengths_Å": {"C179–H184": 2.93, "H184–Ru87": 1.71, "C179–Ru92": 2.46}, "height_of_its_Hf_above_the_undisturbed_layer's_highest_heavy_atom_Å": 1.0, "bonded_neighbours_Å": {"Ru87": "H184 1.71, C179 2.09, 9 Ru at 2.56 to 2.87", "Ru92": "C180 2.18, C179 2.46, 9 Ru at 2.51 to 2.76", "C179": "C183 1.44, C180 1.46, Ru87 2.09, Ru91 2.26, Ru92 2.46", "H184": "Ru87 1.71, Ru83 1.82, Ru82 1.98"}, "bader_charges_e": {"Ru87": 0.25, "Ru92": 0.17, "C179": -0.31, "H184": -0.19}, "work_function_eV": 4.14, "dipole_e_Å": 0.82}]}, {"sort": "an attack at the O that anchors the inhibitor, with a ligand going to the face's Ru", "equation": "[C₂H₃O₂]* + HfCpCl₃ → Cl* + [C₂H₃O₂]Hf(C₅H₅)Cl₂*", "outcome": "DFT converged a saddle, which in the learned potential leads from the whole precursor to the products. On the way in between the inhibitors, the potential found no hump that lay above both its own top of the reaction and a level 1.1 eV under the gas.", "values": [{"quantity": "energy of the saddle, from the layer and the gas apart", "eV": {"r²SCAN+rVV10": 0.32, "optB88-vdW": 0.36, "rev-vdW-DF2": 0.66}, "agreement": "The slab's 3 methods with dispersion agree on the sign, and span 0.34 eV, or 106% of r²SCAN+rVV10's value."}, {"quantity": "barrier, from the bound precursor to the saddle", "eV": {"r²SCAN+rVV10": 0.76, "optB88-vdW": 0.93, "rev-vdW-DF2": 0.99}, "agreement": "The slab's 3 methods with dispersion span 0.23 eV, or 30% of r²SCAN+rVV10's value."}, {"quantity": "reaction energy with all the products on the surface, from the layer and the gas apart", "eV": {"r²SCAN+rVV10": -1.26, "optB88-vdW": -1.14, "rev-vdW-DF2": -0.95}, "agreement": "The slab's 3 methods with dispersion agree on the sign, and span 0.31 eV, or 25% of r²SCAN+rVV10's value."}], "states": [{"state": "the reaction's top", "energy_eV": 0.32, "lengths_Å": {"Hf178–O152": 2.02, "Hf178–Cl189": 3.09, "Cl189–Ru91": 2.63}, "height_of_its_Hf_above_the_undisturbed_layer's_highest_heavy_atom_Å": 1.2, "bonded_neighbours_Å": {"Ru91": "9 Ru at 2.60 to 2.73, Cl189 2.63", "O152": "C151 1.28, Hf178 2.02", "Hf178": "O152 2.02, Cl190 2.36, Cl191 2.40, Cl189 3.09, C179 2.50, C180 2.51, C183 2.53, C182 2.59, C181 2.59", "Cl189": "Ru91 2.63, Hf178 3.09"}, "bader_charges_e": {"Ru91": 0.12, "O152": -1.28, "Hf178": 2.41, "Cl189": -0.64}, "work_function_eV": 3.47, "dipole_e_Å": 1.39}, {"state": "the products on the surface", "energy_eV": -1.26, "lengths_Å": {"Hf178–O152": 1.94, "Hf178–Cl189": 5.37, "Cl189–Ru91": 2.5}, "height_of_its_Hf_above_the_undisturbed_layer's_highest_heavy_atom_Å": 2.1, "bonded_neighbours_Å": {"Ru91": "Cl189 2.50, 9 Ru at 2.55 to 2.72", "O152": "C151 1.34, Hf178 1.94", "Hf178": "O152 1.94, Cl190 2.35, Cl191 2.35, C179 2.46, C183 2.47, C180 2.48, C182 2.52, C181 2.53", "Cl189": "Ru91 2.50, Ru92 2.53, Ru96 2.55"}, "bader_charges_e": {"Ru91": 0.14, "O152": -1.26, "Hf178": 2.41, "Cl189": -0.52}, "work_function_eV": 3.03, "dipole_e_Å": 1.78}], "positions_Å": {"the reaction's top": "Ru91 8.06 7.78 12.37; C151 8.49 4.41 15.32; O152 8.66 5.42 16.10; Hf178 8.19 6.62 17.65; C179 7.11 8.85 17.95; C180 6.24 7.91 18.57; C181 6.88 7.43 19.74; C182 8.14 8.03 19.82; C183 8.29 8.90 18.72; H184 6.91 9.38 17.04; H185 5.24 7.66 18.26; H186 6.48 6.69 20.41; H187 8.89 7.82 20.57; H188 9.16 9.50 18.52; Cl189 7.54 7.97 14.95; Cl190 10.44 6.55 18.36; Cl191 7.51 4.65 18.83"}}], "rates": {"celsius": [150, 250, 350], "gas_pressure_Pa": 10, "log10_collisions_with_a_site_per_second": [4.1, 4.1, 4.1], "the_whole_molecule": {"vibrations": "estimated", "entropy_of_adsorption_J_per_mol_K_at_250_C_and_1_bar": -189, "desorption": {"log10_rate_constant_per_second": {"r²SCAN+rVV10": ["at once", "at once", "at once"], "rev-vdW-DF2": ["at once", "at once", "at once"], "optB88-vdW": [12.3, "at once", "at once"]}}, "log10_share_of_sites_taken_if_it_did_not_react": {"r²SCAN+rVV10": [-9.7, -10.5, -11.0], "rev-vdW-DF2": [-10.9, -11.5, -11.9], "optB88-vdW": [-8.2, -9.3, -10.0], "spread": [2.7, 2.2, 1.9]}}, "reactions": [{"equation": "HfCpCl₃ → Hf(C₅H₅)Cl₂* + Cl*"}, {"equation": "HfCpCl₃ → C₅H₄Cl₃Hf* + H*, by C–H scission", "note": "By r²SCAN+rVV10 at 150 °C its H could return within a second, so its rate holds only if that H is carried off.", "vibrations": "estimated", "over_its_transition_state_from_the_bound_molecule": {"log10_prefactor_per_second_at_250_C": 11.2, "log10_rate_constant_per_second": {"r²SCAN+rVV10": [-4.3, -1.3, 0.7], "rev-vdW-DF2": [-7.5, -4.0, -1.5], "optB88-vdW": [-9.1, -5.2, -2.6], "spread": [4.8, 3.9, 3.3]}}, "log10_rate_per_site_per_second_if_it_were_the_only_reaction": {"r²SCAN+rVV10": [-14.0, -11.9, -10.4], "rev-vdW-DF2": [-18.5, -15.5, -13.4], "optB88-vdW": [-17.2, -14.5, -12.6], "spread": [4.5, 3.6, 3.0]}}, {"equation": "[C₂H₃O₂]* + HfCpCl₃ → Cl* + [C₂H₃O₂]Hf(C₅H₅)Cl₂*, where the inhibitor's group is in square brackets", "vibrations": "estimated", "over_its_transition_state_from_the_bound_molecule": {"log10_prefactor_per_second_at_250_C": 11.7, "arrhenius_activation_energy_eV_at_250_C": {"r²SCAN+rVV10": 0.71, "rev-vdW-DF2": 0.94, "optB88-vdW": 0.88}, "log10_rate_constant_per_second": {"r²SCAN+rVV10": [3.2, 4.8, 5.9], "rev-vdW-DF2": [0.4, 2.6, 4.0], "optB88-vdW": [1.1, 3.1, 4.5], "spread": [2.8, 2.2, 1.9]}}, "log10_reverse_rate_constant_per_second": {"r²SCAN+rVV10": [-6.0, -2.5, -0.1], "rev-vdW-DF2": [-6.4, -2.8, -0.3], "optB88-vdW": [-5.2, -1.8, 0.5], "spread": [1.2, 1.0, 0.8]}, "log10_chance_that_a_colliding_molecule_reacts_before_it_leaves": {"r²SCAN+rVV10": [-10.6, -9.8, -9.4], "rev-vdW-DF2": [-14.6, -13.0, -12.1], "optB88-vdW": [-11.2, -10.2, -10.2], "spread": [4.0, 3.2, 2.7]}, "log10_rate_per_site_per_second_if_it_were_the_only_reaction": {"r²SCAN+rVV10": [-6.5, -5.7, -5.4], "rev-vdW-DF2": [-10.5, -8.9, -8.0], "optB88-vdW": [-7.0, -6.1, -6.1], "spread": [4.0, 3.2, 2.6]}}]}}, "run_times": ["annealing of the layer with the learned potential PET-MAD and D3(BJ), 2 runs (177 to 184 atoms): 504 to 628 s each on 16 vCPUs (AMD EPYC).", "search for the precursor's poses on the layer with the learned potential PET-MAD and D3(BJ), 2 runs (191 to 198 atoms): 1,295 to 1,324 s each on 16 vCPUs (Intel Xeon).", "search for the precursor's reaction in the layer with the learned potential PET-MAD and D3(BJ), 6 runs (191 to 198 atoms): 1,901 to 5,272 s each on 16 vCPUs (AMD EPYC, Intel Xeon).", "r²SCAN+rVV10 relaxation of a molecule in the DFT code, with the learned potential PET-MAD choosing the steps (14 atoms): 64 s on 8 vCPUs (AMD EPYC).", "r²SCAN+rVV10 single point of a molecule in the DFT code, with a search for lower electronic states (14 atoms): 63 s on 8 vCPUs (AMD EPYC).", "r²SCAN+rVV10 relaxation, with the learned potential PET-MAD choosing the steps, 11 runs (177 to 198 atoms): 134 to 1,851 s each on 16 vCPUs (AMD EPYC, Intel Xeon).", "anneals by molecular dynamics, and relaxations with a learned potential, and not DFT, 6 runs (191 to 198 atoms): 154 to 270 s each on one shared H100.", "r²SCAN+rVV10 single point, with a search for lower electronic states, 3 runs (177 to 198 atoms): 3,303 to 4,444 s each on 16 vCPUs (AMD EPYC, Intel Xeon).", "a run of the DFT code that needed more memory, 10 runs (191 to 198 atoms): 958 to 3,439 s each on 16 vCPUs (AMD EPYC, Intel Xeon).", "r²SCAN+rVV10 single point, with a search for lower electronic states, 10 runs (191 to 198 atoms): 1,096 to 2,375 s each on 32 vCPUs (AMD EPYC, Intel Xeon).", "r²SCAN+rVV10 held relaxation, with the learned potential PET-MAD choosing the steps, 3 runs (191 to 198 atoms): 453 to 621 s each on 16 vCPUs (AMD EPYC, Intel Xeon).", "r²SCAN+rVV10 search for a saddle in the DFT code, with the learned potential PET-MAD choosing the steps, 4 runs (191 to 198 atoms): 551 to 2,006 s each on 16 vCPUs (AMD EPYC, Intel Xeon).", "rev-vdW-DF2 single point, with a search for lower electronic states, 13 runs (177 to 198 atoms): 978 to 3,180 s each on 16 vCPUs (AMD EPYC, Intel Xeon).", "optB88-vdW single point, with a search for lower electronic states, 13 runs (177 to 198 atoms): 1,028 to 3,617 s each on 16 vCPUs (AMD EPYC, Intel Xeon).", "rev-vdW-DF2 single point of a molecule in the DFT code, with a search for lower electronic states (14 atoms): 131 s on 8 vCPUs (Intel Xeon).", "optB88-vdW single point of a molecule in the DFT code, with a search for lower electronic states (14 atoms): 129 s on 8 vCPUs (Intel Xeon)."]}